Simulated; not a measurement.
{"formula": "CaB6", "space_group": "Pm-3m", "property": "the elastic constants, and the bulk, shear and Young's moduli, in a hybrid", "method": {"name": "small strains in a hybrid, starting from the crystal as relaxed in r²SCAN0", "program": "dft", "run_in": "r²SCAN0", "as_run": ["The DFT code strained the relaxed crystal in r²SCAN0. Its stresses are corrected for a coarse k-mesh by runs of r²SCAN. r²SCAN has next to no gap there, so that correction is rough. With unscreened exchange a metal's shear constants may be further off."], "in_general": "The crystal is strained slightly along each independent direction, in the hybrid that relaxed it and its own magnetic order. Each cell's atoms are relaxed on a coarse k-mesh, and r²SCAN's change of stress on a fine one corrects for that, except in a magnetic or correlated insulator, or where a strain nearly closes r²SCAN's gap. The moduli are Hill's means at 0 K. The DFT code relaxes the crystal and each strained cell's atoms, and gives the stresses. Our own scripts combine them and fit the constants.", "caveats": ["Those differ slightly, which adds to the error of any difference between the runs, and can by itself fail a check."]}, "caution": "Some of these results are doubtful; see the notes after them.", "structure": {"cell": {"a": 4.129}, "sites": [["Ca", "1a", 0, 0, 0], ["B", "6f", 0.2027, 0.5, 0.5]], "relaxed_in": "r²SCAN0", "starting_structure": "a measured one from the Crystallography Open Database"}, "values": {"bulk_modulus_in_GPa": 159, "shear_modulus_in_GPa": 97, "Young's_modulus_in_GPa": 242}, "notes_on_the_results": {"notes": ["The DFT code strained the relaxed crystal in r²SCAN0. Its stresses are corrected for a coarse k-mesh by runs of r²SCAN. r²SCAN has next to no gap there, so that correction is rough. With unscreened exchange a metal's shear constants may be further off.", "Elastic constants in GPa (atoms relaxed under strains of about 2%): C₁₁ = 471, C₁₂ = 3.5, C₄₄ = 48.5.", "A polycrystal, by Hill's mean: bulk modulus 159 GPa, shear modulus 96.8 GPa, Young's modulus 242 GPa, Poisson's ratio 0.25. The crystal is so anisotropic that the mean is only a rough guide, since Reuss's and Voigt's bounds put the shear modulus between 71.0 and 123 GPa.", "With 500 k-points on the coarse mesh in place of 256, the bulk and shear moduli are 159 and 96.9 GPa, and single strains' stiffnesses move by up to 1%.", "Held at the hybrid's lattice and not its own, and with its atoms relaxed, r²SCAN gives a bulk modulus of 159 GPa and a shear modulus of 93.2 GPa."], "on_the_method": {"caveats": ["With 500 k-points on the coarse mesh in place of 256, the bulk and shear moduli are 159 and 96.9 GPa, and single strains' stiffnesses move by up to 1%."]}}, "run_times": {"this_calculation": ["r²SCAN relaxation in a fixed cell for the elastic constants, with its SCF unconverged (7 atoms, 16×16×16 k-mesh, 2 steps): 26 s on 16 vCPUs (AMD EPYC).", "r²SCAN relaxation in a fixed cell for the elastic constants, 3 runs (7 atoms, 16×16×16 k-mesh): from 8 s to 26 s (both of those: 5 steps) on 16 vCPUs, summing to 56 s.", "r²SCAN0 relaxation in a fixed cell for the elastic constants, 2 runs (7 atoms, 256 k-points, 3 steps): 9 to 12 s each on 16 vCPUs (AMD EPYC).", "r²SCAN single point for the elastic constants, 4 runs (7 atoms): from 6 s (256 k-points) to 9 s (500 k-points) on 4 vCPUs (Intel Xeon), summing to 31 s.", "r²SCAN single point for the elastic constants, 2 runs (7 atoms, 16×16×16 k-mesh): 4 to 5 s each on 16 vCPUs (AMD EPYC).", "r²SCAN0 single point for the elastic constants, 2 runs (7 atoms, 500 k-points): 12 s each on 16 vCPUs (AMD EPYC).", "Together these used 38 vCPU-minutes."]}}